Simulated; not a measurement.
{"formula": "Hf4FeRh3", "space_group": "P4/mmm", "property": "plasma frequency and Fermi velocity", "method": {"name": "r²SCAN", "program": "The DFT code and BoltzTraP2 26.3.1", "known_error": "In our tests on 28 metals, its plasma frequencies missed the measured ones by 13% in the median and were mostly too high, most of all in the magnets Fe and FeSn, at 1.7 and 2.6 times the measured."}, "notes": ["BoltzTraP2 interpolated the bands from 1305 irreducible k-points. The sums over the Fermi surface are at 300 K, without spin–orbit coupling. The plasma frequency is Drude's, unscreened. All electrons are taken to have one mean free path λ, which isn't calculated. Correlations that make electrons heavier are left out.", "These are the figures of the magnetic order that is given, and can change much with that order.", "The remaining notes are on the crystal's structure and ground state.", "r²SCAN puts the magnetic metals Cr, Fe and Co too low in energy beside many of their compounds, so one that has been made can seem unstable, most of all where that element is among its competing phases.", "r²SCAN can give a metal moments that are too large, or that the real one lacks, and can choose the wrong order."], "values": {"plasma_frequency_eV": 4.55, "rms_fermi_velocity_1e5_m_per_s": 4.69, "resistivity_times_mean_free_path_1e-16_ohm_m2": 11.8, "lowest_plasma_frequency_eV": 1.81, "highest_plasma_frequency_eV": 5.43, "resistivity_times_mean_free_path_along_best_axis_1e-16_ohm_m2": 8.47, "resistivity_times_mean_free_path_along_worst_axis_1e-16_ohm_m2": 56.5}, "structure": {"cell": {"a": 3.231, "c": 12.964}, "sites": [["Hf", "2g", 0, 0, 0.1187], ["Hf", "2g", 0, 0, 0.3733], ["Fe", "1c", 0.5, 0.5, 0], ["Rh", "1d", 0.5, 0.5, 0.5], ["Rh", "2h", 0.5, 0.5, 0.2522]], "relaxed_in": "r²SCAN", "starting_structure": "a calculated one from the Alexandria database"}, "ground_state": {"method": "r²SCAN", "program": "dft", "energy_above_hull_meV_per_atom": 43, "magnetic_order": "antiferromagnetic"}, "notes_on_the_results": {"notes": ["The plasma frequency is 5.43 eV in the ab plane and 1.81 along c, with a root mean square of 4.55. On their own k-mesh, these sums have 0.61 states per eV and atom at the Fermi level.", "The resistivity times λ is 8.47 × 10⁻¹⁶ Ω m² in the ab plane and 56.5 along c, with a harmonic mean of 11.8."]}, "run_times": {"this_property": ["r²SCAN single point with band energies, 13 runs (16 atoms, 338 k-points, spin-polarised): from 59 s (bands at 49 k-points) to 2.7 min (bands at 320 k-points) on 16 vCPUs (AMD EPYC), summing to 25 min.", "BoltzTraP2, band interpolation and Boltzmann transport, 5 runs (16 atoms, 28 bands): from 9 s (49 irreducible k-points) to 24 s (1,305 irreducible k-points) on 4 vCPUs (AMD EPYC), summing to 71 s.", "Together these used 6.8 vCPU-hours."]}}